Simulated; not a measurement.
{"fragment": "CH2CCHC", "formula": "C4H3", "face": "NiSi(010)", "about": "Part of a network of reactions for the thermal atomic layer deposition of NiSi on itself. The slab was cut from the crystal at rev-vdW-DF2's lattice (a = 5.156, b = 3.364, c = 5.600 Å), and is 6.7 Å thick, with its lowest 40% of atoms held and Ni and Si outermost. In rev-vdW-DF2 its surface energy is 16% above that of the lowest face that was tried, (111), at chemical potentials midway between those of the film's equilibria with its two neighbouring solids. In rev-vdW-DF2's tests of this slab with Cl, CO and an adatom, a finer k-mesh than the energies' moved an energy of adsorption by up to 0.01 eV (0.9%), a wider cell (where the site was the same) by 0.05 eV (3.9%), and more held layers by 0.03 eV (2.3%), where the percentages are of those energies' mean size. Large adsorbates in the wide cell also shift the top atoms sideways, by up to 0.5 Å, which those tests don't cover. ", "method": "Plane-wave PAW DFT. rev-vdW-DF2 made the structures and vibrations, from starts that learned potentials proposed, and r²SCAN+rVV10, optB88-vdW and RPBE are single points on those structures. optB88-vdW is close kin to rev-vdW-DF2, so their agreement shows little, and RPBE has no dispersion, so it binds large fragments too weakly. A star marks what is adsorbed. Each fragment is alone in its cell on a clean face, where a film that grows is crowded and rough. Energies are electronic, with no zero-point energy unless they say so. The slab is Ni40Si40, with its lowest 32 atoms held, in a cell of 1.16 nm² by 22.5 Å, with a dipole correction. Its k-mesh is 2×2 shifted for structures and 3×3 shifted for energies, which are extrapolated from a Gaussian smearing of 0.2 eV. Each energy had a search for lower electronic states. rev-vdW-DF2's also tested for a magnet, and the other methods have spin only where it found one. Free molecules and solids were relaxed in rev-vdW-DF2 too, in cells and meshes of their own, and each method has one cutoff for them and the slab. Atoms count as bonded within 1.22 times the sum of their covalent radii plus 0.1 Å, and hollows of different stacking aren't told apart. Wavenumbers are with the slab held still, so by the reduced mass the stretch of a bond to one of its atoms is too low, by up to about half where that atom is much the lighter.", "search": "The learned potential PET-MAD relaxed 112 starts, which were made by docking it at random sites. It then tried 64 changes to the lowest. Another learned potential relaxed 144 more starts. DFT relaxed 5 of the proposed structures.", "known_errors": ["Against 9 binding energies of H, O and small molecules on Ru, Rh and Ir, derived from measurements, the mean absolute error was 0.33 eV (29% of the mean size) in rev-vdW-DF2, 0.49 (43%) in r²SCAN+rVV10, 0.33 (29%) in optB88-vdW and 0.29 (25%) in RPBE. In rev-vdW-DF2, all of them were too strong. RPBE's error is mostly that of NH₃ and two alkanes, which it binds too weakly or not at all. In rev-vdW-DF2, 7 differences between them of over 0.2 eV (0.61 on average) were 25% off, and 100% had the right sign. So rev-vdW-DF2 missed our pass mark (0.2 eV and 25%, with differences under 50% off and 85% right in sign). Trends between faces are barely tested. No measured case had a halogen, a precursor or a large ligand, or was on Mo or a compound.", "A random 75 early fragments were searched again, about three times as hard and from another seed. In rev-vdW-DF2 that found a state over 0.1 eV lower (3% of a mean formation energy) in 6 of them, by at most 0.8 eV. The larger ones among them had had about 50 to 65 starts on PET-MAD, where later ones have 112."], "first_starts_that_became_something_else_on_PET-MAD": {"cyclo[C(CH2)CCH]*": 3, "CH2CCC* + H*": 2, "CH2CCCH*": 1}, "formation_energy_eV": {"reaction": "4 CH4(g) → CH2CCHC* + 6.5 H2(g)", "rev-vdW-DF2": 4.19, "r²SCAN+rVV10": 4.55, "optB88-vdW": 4.21, "RPBE": 5.54, "range": "1.35 eV, 29% of their mean size (0.36 eV without RPBE)", "signs": "agree"}, "in_rev-vdW-DF2": {"bonded": "C to 1 Ni and 2 Si; C to 1 Ni (×2); C to 1 Ni and 1 Si", "bonds_to_the_slab_Å": {"C1–Si(s)": [1.9, 1.91], "C1–Ni(s)": [2.18], "C2–Ni(s)": [2.09], "C4–Si(s)": [1.92], "C4–Ni(s)": [2.1], "C5–Ni(s)": [2.18]}, "own_bonds_Å": {"C1–C2": 1.42, "C2–H3": 1.1, "C2–C4": 1.48, "C4–C5": 1.41, "C5–H6": 1.09, "C5–H7": 1.09}, "bader_charge_e": -2.16, "bader_charges_e": {"C1": -1.37, "C2": -0.09, "H3": 0.05, "C4": -0.69, "C5": -0.13, "H6": 0.04, "H7": 0.04}, "work_function_eV": {"clean": 5.01, "with_it": 4.64}, "d_band_centre_of_the_bonded_atoms_when_clean_eV": -1.77, "largest_move_of_a_slab_atom_Å": 0.21, "wavenumbers_cm-1": "195 222 308 345 380 453 518 563 664 689 773 834 912 1130 1198 1252 1339 1446 2968 3014 3106", "poses_and_their_eV_above_it_on_the_structures_mesh": [["C to 1 Ni and 2 Si; C to 1 Ni (×2); C to 1 Ni and 1 Si", 0.0], ["C to 1 Ni and 2 Si; C to 1 Ni; C to 1 Si", 0.22], ["C to 1 Ni and 1 Si; C to 1 Ni; C to 2 Si; C to 1 Si", 0.45], ["C to 2 Ni and 1 Si; C to 1 Ni; C to 1 Ni and 1 Si; C to 1 Si", 0.45]], "structure_Å": "C1 0.00 0.00 0.85; C2 0.98 0.77 1.54; H3 1.59 0.27 2.31; C4 1.15 2.23 1.48; C5 2.20 2.82 2.20; H6 2.80 2.22 2.89; H7 2.26 3.90 2.34; Si(s) 0.40 -1.73 0.15; Si(s) -1.47 0.80 -0.05; Ni(s) 1.93 0.00 -0.16; Si(s) 0.47 3.33 0.05; Ni(s) 2.71 2.50 0.10"}, "run_times": ["a search for a fragment's poses with the learned potential PET-MAD (87 atoms): 564 s on 16 vCPUs (AMD EPYC).", "relaxations with a learned potential, and not DFT (87 atoms): 24 s on one shared H100.", "rev-vdW-DF2 relaxation of a slab, 6 runs (80 to 87 atoms): 40 to 143 s each on 16 vCPUs (AMD EPYC, Intel Xeon).", "rev-vdW-DF2 single point on a slab, with a search for lower electronic states, 3 runs (80 to 87 atoms): 25 to 562 s each on 16 vCPUs (AMD EPYC, Intel Xeon).", "r²SCAN+rVV10 single point on a slab, with a search for lower electronic states, 2 runs (80 to 87 atoms): 204 to 243 s each on 16 vCPUs (AMD EPYC, Intel Xeon).", "optB88-vdW single point on a slab, with a search for lower electronic states, 2 runs (80 to 87 atoms): 48 to 188 s each on 16 vCPUs (Intel Xeon).", "RPBE single point on a slab, with a search for lower electronic states, 2 runs (80 to 87 atoms): 28 to 133 s each on 16 vCPUs (AMD EPYC, Intel Xeon).", "rev-vdW-DF2 force constants of an adsorbate by finite differences in the DFT code, 2 runs (87 atoms): 247 to 617 s each on 16 vCPUs (AMD EPYC, Intel Xeon)."]}